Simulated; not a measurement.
{"formula": "K7O2ICl2", "space_group": "I4/mmm", "property": "electric field gradients and quadrupole couplings", "method": {"name": "r²SCAN+rVV10", "program": "dft", "known_error": "In our tests on 74 crystals, 83 quadrupole couplings of various elements lay typically 10% from the measured ones, and within 25% four times in five, though small ones can be far off."}, "notes": ["The gradients are for atoms at rest. Vzz is the tensor's principal value of largest size. A coupling is the size of eQVzz/h, for the isotope's tabulated quadrupole moment Q (Stone, IAEA, INDC(NDS)-0833, 2021). A site's number counts its element's sites in the structure's order.", "Spin–orbit coupling is left out, which can move the gradients at and beside I. In our tests it moved some heavy elements' by next to nothing, and Bi's in Bi₂Se₃ by over half.", "The remaining notes are on the crystal's structure and ground state.", "The gap in r²SCAN+rVV10 is typically 20 to 30% too narrow, by our tests."], "values": {"sites": {"K1": {"Vzz_1e21_V_per_m2": -7.92, "asymmetry": 0.0, "isotope": "39K", "quadrupole_coupling_size_MHz": 11.5, "highest_NQR_line_MHz": 5.77}, "K2": {"Vzz_1e21_V_per_m2": -6.36, "asymmetry": 0.0, "isotope": "39K", "quadrupole_coupling_size_MHz": 9.28, "highest_NQR_line_MHz": 4.64}, "K3": {"Vzz_1e21_V_per_m2": -9.26, "asymmetry": 0.07, "isotope": "39K", "quadrupole_coupling_size_MHz": 13.5, "highest_NQR_line_MHz": 6.76}, "O": {"Vzz_1e21_V_per_m2": 0.74, "asymmetry": 0.0, "isotope": "17O", "quadrupole_coupling_size_MHz": 0.457, "highest_NQR_line_MHz": 0.137}, "I": {"Vzz_1e21_V_per_m2": -0.82, "asymmetry": 0.0, "isotope": "127I", "quadrupole_coupling_size_MHz": 13.7, "highest_NQR_line_MHz": 4.1}, "Cl": {"Vzz_1e21_V_per_m2": -1.13, "asymmetry": 0.0, "Vzz_axis": "along c (towards a neighbouring K)", "isotope": "35Cl", "quadrupole_coupling_size_MHz": 2.22, "highest_NQR_line_MHz": 1.11}}}, "structure": {"cell": {"a": 5.145, "c": 26.164}, "sites": [["K", "2a", 0, 0, 0], ["K", "4e", 0, 0, 0.1968], ["K", "8g", 0, 0.5, 0.1017], ["O", "4e", 0, 0, 0.1015], ["I", "2b", 0, 0, 0.5], ["Cl", "4e", 0, 0, 0.3159]], "relaxed_in": "r²SCAN+rVV10", "starting_structure": "a calculated one from the Alexandria database"}, "ground_state": {"method": "r²SCAN+rVV10", "program": "dft", "energy_above_hull_meV_per_atom": 23, "magnetic_order": "none"}, "notes_on_the_results": {"notes": ["By Löwdin's projections, Cl's p orbital along the axis of Vzz holds 1.93 electrons, and the two across it 1.93 each on average. These counts move charge from anions to cations, so they compare only between sites with like neighbours, and to about 0.03 electron. In our tests an imbalance of under 0.2 electron followed the gradient poorly."]}, "run_times": {"this_property": ["r²SCAN+rVV10 single point with electric field gradients (12 atoms, 100 k-points): 32 s on 4 vCPUs (Intel Xeon).", "r²SCAN+rVV10 single point (12 atoms, 100 k-points): 24 s on 4 vCPUs (Intel Xeon).", "Together these used 3.7 vCPU-minutes."]}}